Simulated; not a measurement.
{"formula": "Sc7P3", "space_group": "P6_3mc", "property": "relaxed structure and formation energy", "method": {"name": "r²SCAN", "program": "dft", "known_error": "On compounds other than oxides and halides in our tests, it missed measured formation enthalpies by 0.06 eV per atom and volumes by 1.6% on average. Its competing phases and elements may have used any of our builds. Put on one zero, their energies agreed within 0.13 meV per atom in nine of ten, but about one magnetic run in fifty ended in another state."}, "notes": ["A learned potential took the relaxation's first steps, and DFT finished it. No distortion of lower symmetry was looked for, except any that an order of spins or orbitals brings, so the crystal may be unstable against one.", "The hull is built from a list of measured and predicted phases of these elements, in the same method. Most of those were relaxed by a learned potential and then loosely by DFT, which in a few left the potential's cell as it was.", "In our tests the cohesive energies of 22 transition metals missed by 0.4 eV per atom on average, and a compound carries its elements' errors in proportion.", "The states at the Fermi level are averaged over about 0.1 eV.", "A label such as Sc1 counts that element's sites, in the structure's order.", "The formation energy is relative to hcp Sc (ferromagnetic in r²SCAN, unlike the real metal; the moments lower that metal by about 40 meV per Sc atom) and black P (measured enthalpies usually start from red P or else from white P, which lies higher)."], "caution": "Some of these results are doubtful; see the notes after them.", "structure": {"cell": {"a": 8.97, "c": 5.675}, "sites": [["Sc", "2b", "1/3", "2/3", 0], ["Sc", "6c", 0.1237, 0.8763, 0.1715], ["Sc", "6c", 0.4651, 0.5349, 0.4356], ["P", "6c", 0.1915, 0.8085, 0.728]], "relaxed_in": "r²SCAN", "before_relaxation": {"source": "a calculated one from the Materials Project", "space_group": "P6_3mc", "cell": {"a": 8.988, "c": 5.679}, "sites": [["Sc", "2b", "1/3", "2/3", 0], ["Sc", "6c", 0.1239, 0.8761, 0.1721], ["Sc", "6c", 0.4651, 0.5349, 0.4349], ["P", "6c", 0.1915, 0.8085, 0.7268]]}}, "values": {"formation_energy_eV_per_atom": -1.061, "energy_above_hull_meV_per_atom": 9, "cohesive_energy_eV_per_atom": 4.9, "band_gap_eV": 0.0, "states_at_fermi_level_per_eV_per_atom": 0.56, "unenhanced_sommerfeld_coefficient_mJ_per_K2_per_mol_of_atoms": 1.32, "density_g_per_cm3": 3.42, "volume_Å3_per_atom": 19.77, "magnetic_order": "ferromagnetic", "kind_of_order_is_decided_in_this_method": false, "net_moment_μB_per_formula_unit": 1.1, "dimensions_of_bonding": 3, "is_polar": true, "nearest_neighbours_Å": {"Sc–P": 2.63}, "neighbours": {"Sc1": "3 P at 2.69 Å and 9 Sc (3 at 3.15, 3 at 3.21 and 3 at 3.40 Å)", "Sc2": "4 P (2 at 2.63, 1 at 2.73 and 1 at 3.33 Å) and 11 Sc at 3.22 to 3.47 Å", "Sc3": "4 P (2 at 2.70 and 2 at 3.03 Å, the nearest two 90° apart) and 10 Sc at 3.04 to 3.55 Å", "P": "9 Sc at 2.63 to 3.33 Å"}, "lowest_mixture_of_other_formulas": [{"formula": "Sc3P", "space_group": "Pnma", "share_of_atoms": 0.667, "formation_energy_eV_per_atom": -0.893, "structure_is_from": "the Materials Project"}, {"formula": "Sc3P2", "space_group": "Pnma", "share_of_atoms": 0.333, "formation_energy_eV_per_atom": -1.425, "structure_is_from": "the Materials Project"}], "energy_above_that_mixture_meV_per_atom": 9}, "notes_on_the_results": {"notes": ["Through its 3 P, Sc1 shares edges with 6 Sc, and corners with 12 Sc (Sc–P–Sc 78 to 143°). Through their 4 P, Sc2 and Sc3 each share edges with 8 Sc, and corners with 16 Sc (Sc–P–Sc 78 to 143°).", "Another structure of this formula, one built by analogy with a form of Sc₇As₃, in space group I4/mcm, lies 7 meV per atom above the crystal.", "The relaxed crystal is itself among the listed phases, one from the Materials Project, and the Materials Project or the COD lists a sample in its space group.", "The magnetic order is undecided, since a rougher run with opposed spins, which are slight within the atomic spheres, ended near or below parallel spins and wasn't followed up. DFT often gives a metal weak moments that the real one lacks, so this one's may not be real."]}, "run_times": {"relaxation_and_ground_state": ["r²SCAN single point, 2 runs (20 atoms): 22 s (175 k-points, light settings) and 44 s (36 k-points, spin-polarised) on 4 vCPUs (AMD EPYC).", "r²SCAN single point, 14 runs: from 17 s (20 atoms, 200 k-points, spin-polarised, light settings) to 6.2 min (40 atoms, 144 k-points, spin-polarised, light settings) on 16 vCPUs, summing to 15 min.", "r²SCAN relaxation, 2 runs (20 atoms, 175 k-points, 6 steps): 27 s and 57 s (spin-polarised) on 16 vCPUs (AMD EPYC).", "r²SCAN single point with band energies (20 atoms, 324 k-points, bands at 78 k-points, spin-polarised): 96 s on 16 vCPUs (AMD EPYC).", "Together these used 5.0 vCPU-hours."]}}